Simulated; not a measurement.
{"formula": "Y4AgGa12", "space_group": "Im-3m", "property": "electric field gradients and quadrupole couplings", "method": {"name": "r²SCAN", "program": "dft", "known_error": "In our tests on 74 crystals, 83 quadrupole couplings of various elements lay typically 10% from the measured ones, and within 25% four times in five, though small ones can be far off."}, "notes": ["The gradients are for atoms at rest. Vzz is the tensor's principal value of largest size. A coupling is the size of eQVzz/h, for the isotope's tabulated quadrupole moment Q (Stone, IAEA, INDC(NDS)-0833, 2021). A site's number counts its element's sites in the structure's order."], "caution": "Some of these results are doubtful; see the notes after them.", "structure": {"cell": {"a": 8.641}, "sites": [["Y", "8c", 0.25, 0.25, 0.25], ["Ag", "2a", 0, 0, 0], ["Ga", "12d", 0.25, 0, 0.5], ["Ga", "12e", 0.3067, 0, 0]], "relaxed_in": "r²SCAN", "starting_structure": "a calculated one from the Alexandria database"}, "values": {"sites": {"Y": {"Vzz_1e21_V_per_m2": 4.67, "asymmetry": 0.0}, "Ag": {"Vzz_1e21_V_per_m2": 0.0}, "Ga1": {"Vzz_1e21_V_per_m2": 5.3, "asymmetry": 0.0, "Vzz_axis": "along ⟨100⟩", "isotope": "69Ga", "quadrupole_coupling_size_MHz": 21.9, "highest_NQR_line_MHz": 10.9}, "Ga2": {"Vzz_1e21_V_per_m2": 3.44, "asymmetry": 0.0, "Vzz_axis": "along ⟨100⟩ (towards a neighbouring Ag)", "isotope": "69Ga", "quadrupole_coupling_size_MHz": 14.2, "highest_NQR_line_MHz": 7.12}}}, "ground_state": {"method": "r²SCAN", "program": "dft", "energy_above_hull_meV_per_atom": 14, "magnetic_order": "none"}, "notes_on_the_results": {"notes": ["By Löwdin's projections, Ga1's p orbital along the axis of Vzz holds 0.59 electrons, and the two across it 0.74 each on average; Ga2's p orbital along the axis of Vzz holds 0.71 electrons, and the two across it 0.74 each on average. These counts move charge from anions to cations, so they compare only between sites with like neighbours, and to about 0.03 electron. In our tests an imbalance of under 0.2 electron followed the gradient poorly.", "At Y, a coarser mesh of k-points may change the gradient by up to a quarter, or by 0.04 × 10²¹ V/m² where it is small."]}, "run_times": {"this_property": ["r²SCAN single point with electric field gradients (17 atoms, 9×9×9 k-mesh): 10 s on 16 vCPUs (AMD EPYC).", "r²SCAN single point with electric field gradients (17 atoms, 7×7×7 k-mesh): 19 s on 4 vCPUs (AMD EPYC).", "r²SCAN single point (17 atoms, 7×7×7 k-mesh): 27 s on 4 vCPUs (AMD EPYC).", "Together these used 5.7 vCPU-minutes."]}}